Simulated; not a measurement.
{"formula": "LaMgCuSi2", "space_group": "I-4m2", "property": "optical response and colour of a metal", "method": {"name": "r²SCAN", "program": "dft", "known_error": "In our tests on 21 metals, its reflectance near 633 nm missed the measured one by 4 percentage points in the median, but by 19 to 28 in copper, TiN and AuAl₂, and in an earlier test by 38 in VN."}, "notes": ["The spectrum is that of independent particles, without local fields or spin–orbit coupling. The free electrons' damping isn't calculated, but taken as 0.1 eV. The transitions between bands are smeared by 0.1 eV, and their lifetimes, which would smooth peaks and dips, are left out.", "A reflectance is a flat surface's at normal incidence, and the colour is that of its mirror reflection in daylight. They and ε are means over polarisations. The film is free-standing and has that mean ε, and the sunlight is AM1.5G. The sphere is far smaller than the wavelength, and a value for a range is a mean over photon energy. The dip is the lowest clear local minimum from 390 to 750 nm, and its place is only rough.", "r²SCAN puts the filled d bands of Cu too high, so any transitions from them begin too low, in a true metal by some tenths of an eV. r²SCAN misplaces the f levels of La, so the transitions from or to them are unreliable.", "The lowest plasmon is taken as the first energy at which ε₁ rises through zero with an ε₂ under 2, or under 5 if that zero is sharp. The strongest peak of energy loss can lie far higher. Over 8 eV ε₁ often grazes zero, so the plasmon can be many eV wide, and another zero could have counted. Its energy hasn't been tested against measurement."], "values": {"unscreened_plasma_energy_of_free_electrons_eV": 3.16, "polarisation_of_plasmon_and_onset": "none, as they are those of the mean ε", "lowest_plasmon_eV": 14.32, "interband_onset_eV": null, "reflectance_percent": {"450 nm": 51, "550 nm": 49, "633 nm": 48, "650 nm": 47}, "permittivity_at_633_nm": {"ε1": 7.3, "ε2": 18}, "dip_in_reflectance": {"wavelength_nm": 690, "reflectance_percent": 47}, "interband_ε2": {"0.5 eV": 27, "0.75 eV": 19, "1 eV": 23, "1.25 eV": 19, "1.5 eV": 19, "2 eV": 18, "3 eV": 16, "5 eV": 7.8}, "colour_CIELAB": {"L*": 75, "a*": -1, "b*": -3, "C*": 3}, "sunlight_absorbed_by_an_opaque_piece_percent": 49, "daylight_through_a_10_nm_film_percent": 24, "width_of_hyperbolic_range_eV": 0.0, "absorption_of_a_small_sphere_in_water_um2_per_um3": {"400 to 700 nm": 12, "700 to 1350 nm": 5.8}, "mean_interband_ε2_from_800_to_2500_nm": 20}, "structure": {"cell": {"a": 4.249, "c": 10.572}, "sites": [["La", "2a", 0, 0, 0], ["Mg", "2c", 0, 0.5, 0.25], ["Cu", "2d", 0, 0.5, 0.75], ["Si", "4e", 0, 0, 0.3872]], "relaxed_in": "r²SCAN", "starting_structure": "a calculated one from the Open Quantum Materials Database"}, "ground_state": {"method": "r²SCAN", "program": "dft", "energy_above_hull_meV_per_atom": 65, "magnetic_order": "none"}, "notes_on_the_results": {"notes": ["The mean ε₁ first rises through zero at 0.74 eV, but with an ε₂ of 22 that is too damped to count as a plasmon. The lowest zero that is sharp, or has little loss, is the plasmon at 14.32 eV.", "Up to 8 eV, the mean ε₂ of the transitions between bands has a local peak of 9.9 at 5.5 eV. It is already over 1 at 0.3 eV, the lowest energy that is looked at, so no onset is given. A clear window, in which it stays under 1 just above the plasmon, is looked for only where the plasmon lies under 5 eV.", "At 633 nm, depending on the polarisation, it reflects 45% across c and 53% along c, a contrast of 8 points.", "The absorption of a small sphere of it in water has no strong, clear peak between 0.5 and 5 eV, but rises to 62 μm² per μm³ by 5 eV. The sphere's plasmon needs ε₁ near −3.5 and a small ε₂.", "From 2.70 eV to 3.45 eV, ε₁ is negative for one polarisation and positive for another, and that is the widest of several such stretches. But to count as hyperbolic it has to be larger in size than ε₂ in both, and no such range is 0.05 eV wide. Within that stretch it comes nearest at 3.00 eV, where ε is 1.4 + 16i across c and −2.0 + 15i along c."]}, "run_times": {"this_property": ["r²SCAN single point with independent-particle optics (5 atoms, 600 k-points, 66 bands, k·p interpolation between the k-points): 29 s on 4 vCPUs (AMD EPYC)."]}}